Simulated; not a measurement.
{"formula": "MoRuP", "space_group": "Pnma", "property": "shifts of the vibrations at Γ with pressure", "method": {"name": "harmonic modes at Γ, from force constants by displacements in r²SCAN, in cells with 2% less and more volume, with the shape and atoms relaxed, in the same magnetic order", "program": "The DFT code, with our own scripts for the modes and their slopes", "known_error": "In our only test on a metal, Sb, the slope was nearly twice the measured one, while in 14 insulators without moments, half of 62 measured slopes, all under 10 cm⁻¹ per GPa, were met within 0.4."}, "notes": ["A Grüneisen parameter is −d ln ν/d ln V, and a slope is that times the frequency over the bulk modulus, both at zero pressure and 0 K.", "In our tests, two codes' Grüneisen parameters differed by up to 0.15 for lines above 170 cm⁻¹, and mostly by up to 0.4 for those from 90 to 150, and none under 90 was compared. For a line near 90 cm⁻¹ that pressure softens fast, they were −5.9 and −4.4.", "In our tests on 20 non-magnetic metals in r²SCAN, 1.5 times the k-points along each axis changed the highest line's Grüneisen parameter by 3% or less in 18, and by 10 and 14% in the other two.", "The k-points can move a metal's low modes far: in our tests a denser mesh raised one by half in one metal, and made a large imaginary one real in another.", "The remaining notes are on the crystal's structure and ground state.", "The measured crystal that matches it was made under high pressure, and may be only metastable at normal pressure.", "r²SCAN can give a metal moments that are too large, or that the real one lacks, and can choose the wrong order."], "caution": "Some of these results are doubtful; see the notes after them.", "structure": {"cell": {"a": 6.105, "b": 3.818, "c": 6.945}, "sites": [["Mo", "4c", 0.0264, 0.25, 0.1676], ["Ru", "4c", 0.1419, 0.25, 0.5673], ["P", "4c", 0.2605, 0.25, 0.8818]], "relaxed_in": "r²SCAN", "starting_structure": "a measured one from the Crystallography Open Database"}, "values": {"highest_mode_slope_cm-1_per_GPa": 2.4, "highest_mode_gruneisen_parameter": 1.52, "least_gruneisen_parameter_of_modes_from_50_cm-1": 1.35, "modes": [{"frequency_cm-1": 125, "symmetry": "B1u", "allowed_in": "infrared", "gruneisen_parameter": 2.1, "slope_cm-1_per_GPa": 0.9, "kinetic_energy_and_motion": "Mo 57%, Ru 35%"}, {"frequency_cm-1": 133, "symmetry": "Au", "allowed_in": "neither Raman nor infrared", "gruneisen_parameter": 2.0, "slope_cm-1_per_GPa": 0.9, "kinetic_energy_and_motion": "Ru 82%"}, {"frequency_cm-1": 143, "symmetry": "B2g", "allowed_in": "Raman", "gruneisen_parameter": 2.4, "slope_cm-1_per_GPa": 1.2, "kinetic_energy_and_motion": "Mo 83%"}, {"frequency_cm-1": 146, "symmetry": "B3u", "allowed_in": "infrared", "gruneisen_parameter": 2.0, "slope_cm-1_per_GPa": 1.1, "kinetic_energy_and_motion": "Mo 62%, Ru 35%"}, {"frequency_cm-1": 154, "symmetry": "Au", "allowed_in": "neither Raman nor infrared", "gruneisen_parameter": 2.8, "slope_cm-1_per_GPa": 1.6, "kinetic_energy_and_motion": "Mo 95%"}, {"frequency_cm-1": 156, "symmetry": "B1g", "allowed_in": "Raman", "gruneisen_parameter": 2.5, "slope_cm-1_per_GPa": 1.4, "kinetic_energy_and_motion": "Mo 87%"}, {"frequency_cm-1": 159, "symmetry": "B2g", "allowed_in": "Raman", "gruneisen_parameter": 2.4, "slope_cm-1_per_GPa": 1.4, "kinetic_energy_and_motion": "Ru 54%, Mo 43%"}, {"frequency_cm-1": 168, "symmetry": "Ag", "allowed_in": "Raman", "gruneisen_parameter": 1.8, "slope_cm-1_per_GPa": 1.1, "kinetic_energy_and_motion": "Ru 62%, Mo 22%, P 17%"}, {"frequency_cm-1": 168, "symmetry": "B3g", "allowed_in": "Raman", "gruneisen_parameter": 2.6, "slope_cm-1_per_GPa": 1.6, "kinetic_energy_and_motion": "Mo 99%"}, {"frequency_cm-1": 182, "symmetry": "Ag", "allowed_in": "Raman", "gruneisen_parameter": 1.93, "slope_cm-1_per_GPa": 1.3, "kinetic_energy_and_motion": "Mo 67%, Ru 31%"}, {"frequency_cm-1": 196, "symmetry": "Ag", "allowed_in": "Raman", "gruneisen_parameter": 1.65, "slope_cm-1_per_GPa": 1.2, "kinetic_energy_and_motion": "Mo 77%, Ru 15%"}, {"frequency_cm-1": 203, "symmetry": "B2u", "allowed_in": "infrared", "gruneisen_parameter": 2.45, "slope_cm-1_per_GPa": 1.8, "kinetic_energy_and_motion": "Mo 56%, Ru 41%"}, {"frequency_cm-1": 208, "symmetry": "B1g", "allowed_in": "Raman", "gruneisen_parameter": 1.35, "slope_cm-1_per_GPa": 1.0, "kinetic_energy_and_motion": "Ru 65%, P 27%"}, {"frequency_cm-1": 210, "symmetry": "B3g", "allowed_in": "Raman", "gruneisen_parameter": 1.79, "slope_cm-1_per_GPa": 1.4, "kinetic_energy_and_motion": "Ru 77%, P 22%"}, {"frequency_cm-1": 213, "symmetry": "B2g", "allowed_in": "Raman", "gruneisen_parameter": 2.17, "slope_cm-1_per_GPa": 1.7, "kinetic_energy_and_motion": "Mo 57%, Ru 42%"}, {"frequency_cm-1": 214, "symmetry": "B3u", "allowed_in": "infrared", "gruneisen_parameter": 2.03, "slope_cm-1_per_GPa": 1.6, "kinetic_energy_and_motion": "Ru 60%, Mo 39%"}, {"frequency_cm-1": 216, "symmetry": "B1u", "allowed_in": "infrared", "gruneisen_parameter": 2.16, "slope_cm-1_per_GPa": 1.7, "kinetic_energy_and_motion": "Ru 55%, Mo 45%"}, {"frequency_cm-1": 224, "symmetry": "B1u", "allowed_in": "infrared", "gruneisen_parameter": 2.05, "slope_cm-1_per_GPa": 1.7, "kinetic_energy_and_motion": "Ru 50%, Mo 47%"}, {"frequency_cm-1": 232, "symmetry": "Ag", "allowed_in": "Raman", "gruneisen_parameter": 1.51, "slope_cm-1_per_GPa": 1.3, "kinetic_energy_and_motion": "Ru 70%, Mo 18%"}, {"frequency_cm-1": 244, "symmetry": "B2g", "allowed_in": "Raman", "gruneisen_parameter": 1.42, "slope_cm-1_per_GPa": 1.3, "kinetic_energy_and_motion": "Ru 73%, P 20%"}, {"frequency_cm-1": 250, "symmetry": "B3u", "allowed_in": "infrared", "gruneisen_parameter": 1.9, "slope_cm-1_per_GPa": 1.7, "kinetic_energy_and_motion": "Ru 49%, Mo 47%"}, {"frequency_cm-1": 327, "symmetry": "B3u", "allowed_in": "infrared", "gruneisen_parameter": 1.62, "slope_cm-1_per_GPa": 1.9, "kinetic_energy_and_motion": "P 87%; stretches Mo–P"}, {"frequency_cm-1": 339, "symmetry": "Au", "allowed_in": "neither Raman nor infrared", "gruneisen_parameter": 2.2, "slope_cm-1_per_GPa": 2.7, "kinetic_energy_and_motion": "P 86%; stretches Mo–P and Ru–P"}, {"frequency_cm-1": 342, "symmetry": "Ag", "allowed_in": "Raman", "gruneisen_parameter": 1.76, "slope_cm-1_per_GPa": 2.2, "kinetic_energy_and_motion": "P 78%; stretches Mo–P"}, {"frequency_cm-1": 343, "symmetry": "B2g", "allowed_in": "Raman", "gruneisen_parameter": 1.69, "slope_cm-1_per_GPa": 2.1, "kinetic_energy_and_motion": "P 71%, Ru 23%; stretches Mo–P"}, {"frequency_cm-1": 345, "symmetry": "B2u", "allowed_in": "infrared", "gruneisen_parameter": 2.11, "slope_cm-1_per_GPa": 2.6, "kinetic_energy_and_motion": "P 84%; stretches Mo–P and Ru–P"}, {"frequency_cm-1": 353, "symmetry": "B3g", "allowed_in": "Raman", "gruneisen_parameter": 2.17, "slope_cm-1_per_GPa": 2.8, "kinetic_energy_and_motion": "P 77%, Ru 23%; stretches Ru–P and Mo–P"}, {"frequency_cm-1": 356, "symmetry": "B1u", "allowed_in": "infrared", "gruneisen_parameter": 1.69, "slope_cm-1_per_GPa": 2.2, "kinetic_energy_and_motion": "P 88%; stretches Mo–P"}, {"frequency_cm-1": 358, "symmetry": "B1g", "allowed_in": "Raman", "gruneisen_parameter": 2.24, "slope_cm-1_per_GPa": 2.9, "kinetic_energy_and_motion": "P 73%, Ru 22%; stretches Mo–P and Ru–P"}, {"frequency_cm-1": 400, "symmetry": "B1u", "allowed_in": "infrared", "gruneisen_parameter": 1.84, "slope_cm-1_per_GPa": 2.7, "kinetic_energy_and_motion": "P 87%; stretches Ru–P"}, {"frequency_cm-1": 410, "symmetry": "Ag", "allowed_in": "Raman", "gruneisen_parameter": 1.9, "slope_cm-1_per_GPa": 2.8, "kinetic_energy_and_motion": "P 83%, Ru 15%; stretches Ru–P"}, {"frequency_cm-1": 413, "symmetry": "B3u", "allowed_in": "infrared", "gruneisen_parameter": 1.66, "slope_cm-1_per_GPa": 2.5, "kinetic_energy_and_motion": "P 92%; stretches Ru–P"}, {"frequency_cm-1": 442, "symmetry": "B2g", "allowed_in": "Raman", "gruneisen_parameter": 1.52, "slope_cm-1_per_GPa": 2.4, "kinetic_energy_and_motion": "P 94%; stretches Ru–P"}], "bulk_modulus_GPa": 276, "percent_change_of_axes_for_1_percent_of_volume": {"a": 0.4, "b": 0.32, "c": 0.28}}, "ground_state": {"method": "r²SCAN", "program": "dft", "energy_above_hull_meV_per_atom": 0, "magnetic_order": "antiferromagnetic"}, "notes_on_the_results": {"notes": ["If it's really a metal, free electrons largely hide the infrared lines.", "A separate calculation of its harmonic spectrum, by frozen waves, found no imaginary mode at its own wavevectors.", "The remaining notes are on the crystal's structure and ground state.", "Learned potentials relaxed some other structures of this formula and put them higher, and DFT didn't calculate them, so one may still be lower."]}, "run_times": {"this_property": ["r²SCAN relaxation in a fixed cell, 6 runs (12 atoms, 540 k-points, spin-polarised): from 30 s (2 steps) to 56 s (4 steps) on 16 vCPUs (AMD EPYC), summing to 4.2 min.", "r²SCAN finite-difference Γ-point phonons with their ground state, 3 runs (12 atoms, 540 k-points, spin-polarised): 19 to 23 min each on 16 vCPUs (AMD EPYC), summing to 65 min.", "Together these used 19 vCPU-hours."]}}